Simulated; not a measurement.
{"formula": "TlInNpBr6", "space_group": "P4_2nm", "property": "Bader charges", "method": {"name": "r²SCAN+U (U = 1 eV on Np), with Bader's analysis of the density", "program": "our DFT code", "known_error": "In our tests on over 100 crystals, our DFT code's and VASP's mean charges of an element differed by 0.01 e in the median, and by about 0.3 e at most, in perchlorates, where our DFT code's match a calculation with all the electrons."}, "notes": ["A Bader charge is not an oxidation state: in a salt it's usually smaller, and in an alloy it also counts how the atoms share the space.", "Our own script averages the atoms' charges, and gives any maximum of the density on a bond between two like atoms of a non-metal or metalloid to those atoms.", "The values leave out spin–orbit coupling.", "The remaining notes are on the crystal's structure and ground state.", "The ground state's moments on neptunium are the spins alone, without the orbital moments that spin–orbit coupling brings. The real moments on neptunium, and their order, may be quite different, or they may vanish.", "r²SCAN+U can choose the wrong magnetic order, or give one to a crystal that really has none."], "structure": {"cell": {"a": 7.359, "c": 13.778}, "sites": [["Tl", "2a", 0, 0, 0], ["In", "2a", 0, 0, 0.3305], ["Np", "2a", 0, 0, 0.6642], ["Br", "4c", 0.182, 0.182, 0.5154], ["Br", "4c", 0.1867, 0.1867, 0.8089], ["Br", "4c", 0.2342, 0.2342, 0.1659]], "relaxed_in": "r²SCAN+U (U = 1 eV on Np)", "starting_structure": "a calculated one from the Alexandria database"}, "values": {"mean_charges_e": {"Tl": 0.73, "In": 0.8, "Np": 2.17, "Br": -0.62}, "mean_basin_volumes_Å3": {"Tl": 34.1, "In": 32.1, "Np": 19.8, "Br": 42.3}}, "ground_state": {"method": "r²SCAN+U", "program": "our DFT code", "energy_above_hull_meV_per_atom": 134, "magnetic_order": "antiferromagnetic"}, "notes_on_the_results": {"notes": ["The basins leave out 9% of the cell, where the density is under 0.001 electrons per bohr³.", "The remaining notes are on the crystal's structure and ground state.", "The spins lie 7.4 Å or more apart and hardly couple, so they would be paramagnetic at all but the lowest temperatures."]}, "run_times": {"this_property": ["Our DFT code, r²SCAN+U single point with Bader charges (36 atoms, 32 k-points, spin-polarised): 2.0 min on 16 vCPUs (Intel Xeon)."]}}